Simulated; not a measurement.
{"formula": "Ag6Au2Ga", "space_group": "C2/m", "property": "Mössbauer parameters", "of": {"nucleus": "197Au"}, "method": {"name": "r²SCAN", "program": "our DFT code", "known_error": "Those of linear gold(I) were 11 to 38% too small, and those of square-planar gold(III) up to 1.9 mm/s off, most of all where the measured one is near zero."}, "notes": ["Spin–orbit coupling is left out, which can move the gradients at and beside Au. In our tests it moved some heavy elements' by next to nothing, and Bi's in Bi₂Se₃ by over half."], "caution": "The crystal's structure or ground state is in some doubt; see the notes after the results.", "structure": {"cell": {"a": 7.403, "b": 14.31, "c": 2.991, "beta": 99.93}, "sites": [["Ag", "4i", 0.3317, 0, 0.1761], ["Ag", "8j", 0.1615, 0.3303, 0.3175], ["Au", "4g", 0, 0.1528, 0], ["Ga", "2c", 0, 0, 0.5]], "relaxed_in": "r²SCAN", "starting_structure": "a calculated one from the Alexandria database"}, "values": {"sites": {"Au": {"isomer_shift_mm_per_s": null, "quadrupole_splitting_mm_per_s": -0.3, "Vzz_1e21_V_per_m2": -2.81, "asymmetry": 0.12, "Vzz_axis": "along c"}}}, "ground_state": {"method": "r²SCAN", "program": "our DFT code", "energy_above_hull_meV_per_atom": 61, "magnetic_order": "none"}, "repeats": [{"of": "a Mössbauer calculation", "report": ["Where the record gives no value, any figure that this repeat has for it isn't a value either.", "Mössbauer parameters of ¹⁹⁷Au, by VASP in r²SCAN, for the crystal at rest and without moments. Every atom is held where it was in our DFT code's calculation of the quadrupole splitting.", "Au: quadrupole splitting −0.32 mm/s, from Vzz = −2.67 along c and η = 0.86 (a coarser mesh of k-points changes it by 0.06 mm/s).", "The isomer shift isn't repeated, since VASP gives no density at a nucleus.", "Vzz is in 10²¹ V/m², and the splitting is for Q = +547 mb.", "Spin–orbit coupling is left out, which can move the gradients at and beside Au.", "The number of sites follows from the structure, which the repeat holds, so it isn't checked.", "In our repeats of about 150 crystals, VASP's gradients of over 10²¹ V/m² at Os to Hg differed in size from those of our DFT code by a median 19%, and were the larger four times in five."]}], "notes_on_the_results": {"notes": ["The parameters are for atoms at rest. Velocities are for the γ ray of 77.3 keV. The splitting has the sign of eQVzz, for the ground level's tabulated quadrupole moment Q of +547 mb (Stone, IAEA, INDC(NDS)-0833, 2021).", "At Au the isomer shift comes out as +1.48 mm/s.", "At Au, a coarser mesh of k-points changes the quadrupole splitting by 0.07 mm/s.", "By Löwdin's projections in our DFT code, Au's d orbitals hold 9.73 electrons, and dxy + dx²−y² − (dxz + dyz)/2 − dz² is +0.01, with z along the axis of Vzz. These counts move charge from anions to cations, so they compare only between sites with like neighbours, and to about 0.03 electron. A positive imbalance makes Vzz more positive, but uneven p orbitals, which aren't counted, often outweigh it.", "The isomer shift is against a source in Pt, from the density at the nucleus by a straight line that is fitted to the measured shifts of 12 sites. It misses those by nearly a fifth of their range, so the shift isn't given as a value.", "The remaining notes are on the crystal's structure and ground state.", "The crystal's relaxation moved far from the starting structure."]}, "run_times": {"this_property": ["Our DFT code, r²SCAN single point with electric field gradients (9 atoms, 2,816 k-points): 72 s on 16 vCPUs (Intel Xeon).", "Our DFT code, r²SCAN single point with electric field gradients on a coarser k-mesh as a check (9 atoms, 1,320 k-points): 42 s on 16 vCPUs (Intel Xeon).", "Our DFT code, r²SCAN single point (9 atoms, 648 k-points): 26 s on 16 vCPUs (Intel Xeon).", "Together these used 37 vCPU-minutes."]}}